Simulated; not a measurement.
{"formula": "Ba3Al2", "space_group": "Cmmm", "property": "electric field gradients and quadrupole couplings", "method": {"name": "r²SCAN", "program": "dft", "known_error": "In our tests on 74 crystals, none a known magnet or with a U, 83 quadrupole couplings lay typically 10% from the measured ones, but small ones can be far off, and in four salts with nearly degenerate d orbitals Fe's Mössbauer splittings were mostly 1.6 to 3 times too large."}, "notes": ["The gradients are for atoms at rest. Vzz is the tensor's principal value of largest size. A coupling is the size of eQVzz/h, for the isotope's tabulated quadrupole moment Q (Stone, IAEA, INDC(NDS)-0833, 2021). A site's number counts its element's sites in the structure's order.", "The gradients are those of the magnetic state, whose order, uneven filling of the orbitals or slight distortion can give a site a gradient or an asymmetry that the structure's symmetry forbids. Where it makes a site's atoms differ, the largest is given. An NQR line leaves out the hyperfine field of that order, which would split it."], "caution": "Some of these results are doubtful; see the notes after them.", "structure": {"cell": {"a": 4.683, "b": 17.449, "c": 5.335}, "sites": [["Ba", "2a", 0, 0, 0], ["Ba", "4j", 0, 0.3503, 0.5], ["Al", "4i", 0, 0.2136, 0]], "relaxed_in": "r²SCAN", "starting_structure": "a calculated one from the Alexandria database"}, "values": {"sites": {"Ba1": {"Vzz_1e21_V_per_m2": -8.35, "asymmetry": 0.67, "isotope": "137Ba", "quadrupole_coupling_size_MHz": 47.7, "highest_NQR_line_MHz": 25.6}, "Ba2": {"Vzz_1e21_V_per_m2": 5.89, "asymmetry": 0.84, "isotope": "137Ba", "quadrupole_coupling_size_MHz": 33.6, "highest_NQR_line_MHz": 18.7}, "Al": {"Vzz_1e21_V_per_m2": -1.64, "asymmetry": 0.57, "Vzz_axis": "along a", "isotope": "27Al", "quadrupole_coupling_size_MHz": 5.81, "highest_NQR_line_MHz": 1.65}}}, "ground_state": {"method": "r²SCAN", "program": "dft", "energy_above_hull_meV_per_atom": 60, "magnetic_order": "ferromagnetic", "kind_of_order_is_decided_in_this_method": false}, "notes_on_the_results": {"notes": ["By Löwdin's projections, Al's p orbital along the axis of Vzz holds 0.77 electrons, and the two across it 0.77 each on average. These counts move charge from anions to cations, so they compare only between sites with like neighbours, and to about 0.03 electron. In our tests an imbalance of under 0.2 electron followed the gradient poorly.", "At Ba1 and Ba2, a coarser mesh of k-points may change the gradient by up to a quarter, or by 0.04 × 10²¹ V/m² where it is small.", "Where the asymmetry is near 1, Vzz's sign and axis say little.", "The remaining notes are on the crystal's structure and ground state.", "The magnetic order is undecided, since no order with opposed spins was tried. DFT often gives a metal weak moments that the real one lacks, so this one's may not be real."]}, "run_times": {"this_property": ["r²SCAN single point with electric field gradients, 2 runs (5 atoms, spin-polarised): 66 s (900 k-points) and 2.4 min (1,944 k-points) on 16 vCPUs (AMD EPYC).", "r²SCAN single point (5 atoms, 450 k-points, spin-polarised): 3.9 min on 4 vCPUs (AMD EPYC).", "Together these used 72 vCPU-minutes."]}}